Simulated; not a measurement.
{"formula": "Li2FeGaO4", "space_group": "P2/m", "property": "band gap", "method": {"name": "HSE06, without phonons or spin–orbit coupling", "program": "dft", "known_error": "In our tests on 44 magnetic insulators of 3d metals, HSE06 missed the measured gap, mostly an edge of absorption, by 0.7 eV on average, and was usually too wide."}, "notes": ["Whether the gap is direct is judged in the zone of the magnetic cell, which is twice as large as the crystal's primitive cell and folds its bands.", "Excitations within a partly filled d shell can absorb light far below this gap.", "The remaining notes are on the crystal's structure and ground state.", "r²SCAN+U can choose the wrong magnetic order, or give one to a crystal that really has none."], "values": {"band_gap_eV": 3.09, "gap_type": "direct", "least_direct_gap_eV": 3.09, "sizes_of_the_largest_moments_within_atomic_spheres_μB": {"Fe": 4.04, "O": 0.21}}, "structure": {"cell": {"a": 5.092, "b": 2.929, "c": 5.11, "beta": 109.51}, "sites": [["Li", "1a", 0, 0, 0], ["Li", "1e", 0.5, 0.5, 0], ["Fe", "1f", 0, 0.5, 0.5], ["Ga", "1g", 0.5, 0, 0.5], ["O", "2m", 0.2475, 0, 0.7286], ["O", "2n", 0.2626, 0.5, 0.2743]], "relaxed_in": "r²SCAN+U (U = 2.5 eV on Fe)", "starting_structure": "a calculated one, made by putting other elements into a structure from the Materials Project or the Crystallography Open Database and relaxing it with the learned potential PET-OMat"}, "ground_state": {"method": "r²SCAN+U", "program": "dft", "energy_above_hull_meV_per_atom": 39, "band_gap_eV": 2.1, "magnetic_order": "antiferromagnetic"}, "run_times": {"this_property": ["HSE06 single point (16 atoms, 48 k-points, spin-polarised): 20 s on 16 vCPUs (Intel Xeon)."]}}